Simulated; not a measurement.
{"formula": "CoRhAl2", "space_group": "P4/mmm", "property": "Bader charges", "method": {"name": "r²SCAN, with Bader's analysis of the density", "program": "our DFT code", "known_error": "In our tests on over 100 crystals, our DFT code's and VASP's mean charges of an element differed by 0.01 e in the median, and by about 0.3 e at most, in perchlorates, where our DFT code's match a calculation with all the electrons."}, "notes": ["A Bader charge is not an oxidation state: in a salt it's usually smaller, and in an alloy it also counts how the atoms share the space.", "Our own script averages the atoms' charges, and gives any maximum of the density on a bond between two like atoms of a non-metal or metalloid to those atoms.", "Electrons between the atoms, as in an electride, count as an atom's unless the density has a maximum there.", "The remaining notes are on the crystal's structure and ground state.", "r²SCAN puts the magnetic metals Cr, Fe and Co too low in energy beside many of their compounds, so one that has been made can seem unstable, most of all where that element is among its competing phases.", "r²SCAN can give a metal moments that are too large, or that the real one lacks, and can choose the wrong order."], "caution": "The crystal's structure or ground state is in some doubt; see the notes after the results.", "values": {"mean_charges_e": {"Co": -1.44, "Rh": -2.6, "Al": 2.02}, "mean_basin_volumes_Å3": {"Co": 16.9, "Rh": 22.6, "Al": 5.2}}, "structure": {"cell": {"a": 4.151, "c": 2.9}, "sites": [["Co", "1a", 0, 0, 0], ["Rh", "1c", 0.5, 0.5, 0], ["Al", "2e", 0, 0.5, 0.5]], "relaxed_in": "r²SCAN", "starting_structure": "a calculated one from the Alexandria database"}, "ground_state": {"method": "r²SCAN", "program": "our DFT code", "energy_above_hull_meV_per_atom": 22, "magnetic_order": "antiferromagnetic"}, "notes_on_the_results": {"notes": ["The remaining notes are on the crystal's structure and ground state.", "Another structure of this formula, one from Alexandria in space group P4/mmm too but with its atoms arranged differently, lies 14 meV per atom below the crystal."]}, "run_times": {"this_property": ["Our DFT code, r²SCAN single point with Bader charges (8 atoms, 864 k-points, spin-polarised): 63 s on 4 vCPUs (Intel Xeon)."]}}